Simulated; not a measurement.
{"formula": "WCo3", "space_group": "P-6m2", "property": "surface energy and work function", "of": {"face": "(1 0 -1 0)", "terminations": ["2 Co, with WCo at 0.76 Å beneath it as cut", "WCo, with 2 Co at 0.76 Å beneath it as cut"]}, "method": {"name": "r²SCAN on a slab", "program": "dft", "known_error": "In our r²SCAN tests on four faces of Fe and Ni, work functions were 0.25 to 1.0 eV too low, and Fe's mean surface energy matched measurement; other magnets' are untested."}, "notes": ["The slab was started in the crystal's magnetic order, and no other was tried at the face.", "The surface stress is rough: in our test on one face of a metal, it went from 0.8 to 1.9 N/m with the mesh and the thickness.", "The moments are sizes, for each element's outermost atoms, however deep those lie. Each is within a sphere whose radius is about 0.4 of its atom's shortest bond, so a change in that bond at the face changes the value by that alone.", "The cut breaks 37.1 Co–Co (2.44 to 2.62 Å), 9.3 W–Co (2.67 Å) and 9.3 W–W (2.62 Å) bonds per nm², for the two new faces together.", "The slab's two sides differ, so its energy and stress are their means, and any pair of numbers is in the order of the terminations.", "The slab is bare and stoichiometric. A learned potential (PET-OMat) chose its cut and starting positions, from which r²SCAN relaxed it, with its middle held. A reconstruction may have been missed, and no other thickness was tried.", "The values leave out spin–orbit coupling.", "The remaining notes are on the crystal's structure and ground state.", "r²SCAN can give a metal moments that are too large, or that the real one lacks, and can choose the wrong order."], "structure": {"cell": {"a": 2.624, "c": 8.227}, "sites": [["W", "1a", 0, 0, 0], ["Co", "1b", 0, 0, 0.5], ["Co", "2h", "1/3", "2/3", 0.2674]], "relaxed_in": "r²SCAN", "starting_structure": "an ordered model of a disordered alloy, made by putting other elements into a structure from the Materials Project or the Crystallography Open Database and relaxing it with the learned potential PET-OMat", "slab": {"atoms": 40, "thickness_A": 11.4, "surface_cell": {"a": 2.62, "b": 16.45, "gamma": 90.0}}}, "values": {"mean_surface_energy_J_per_m2": 2.03, "work_function_eV": [5.04, 4.57], "mean_tensile_surface_stress_averaged_over_directions_N_per_m": 1.3, "outer_atoms_move_out_from_slab_middle_A": [{"Co": -0.37}, {"W": 0.19, "Co": -0.5}], "moment_within_spheres_of_topmost_atoms_μB": [{"Co": 1.98}, {"Co": 2.12}], "their_moment_within_spheres_in_the_crystal_μB": [{"Co": 1.73}, {"Co": 1.98}]}, "ground_state": {"method": "r²SCAN", "program": "dft", "energy_above_hull_meV_per_atom": 305, "magnetic_order": "antiferromagnetic"}, "notes_on_the_results": {"notes": ["The remaining notes are on the crystal's structure and ground state.", "Another structure of this formula, a measured one (COD 1524836) in space group P6_3/mmc, lies 217 meV per atom below the crystal."]}, "run_times": {"this_property": ["The learned potential PET-OMat, first guess at the structure, which DFT may not use (8 atoms): 9 s on 4 vCPUs (Intel Xeon).", "The learned potential PET-OMat, screening and relaxations of candidate slabs, 3 runs (at most 96 atoms): from 38 s (1 face) to 3.9 min (13 faces) on 16 vCPUs, summing to 7.2 min.", "r²SCAN relaxation in a fixed cell, 4 runs (spin-polarised, cell with vacuum): from 12 s (8 atoms, 196 k-points, 4 steps) to 5.9 min (40 atoms, 42 k-points, 7 steps) on 16 vCPUs (AMD EPYC), summing to 14 min.", "r²SCAN single point (8 atoms, 441 k-points, spin-polarised, cell with vacuum): 41 s on 4 vCPUs (AMD EPYC).", "r²SCAN single point, 6 runs (spin-polarised): from 19 s (8 atoms, 1,764 k-points) to 4.2 min (40 atoms, 84 k-points, cell with vacuum) on 16 vCPUs (AMD EPYC), summing to 14 min.", "Together these used 9.3 vCPU-hours.", "These runs were for 4 cuts of its faces together."]}}